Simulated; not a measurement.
{"material": "amorphous SiO₂/largely crystalline HfO₂ with an oxide layer of 50% Li and 50% Nb", "family": "dipole layers between amorphous silica and largely crystalline hafnia", "design": {"dopant": "Li", "codopant": "Nb", "share": 50}, "added_cations_1e14_per_cm2": {"Li": 3.63, "Nb": 3.63}, "method": "Learned potentials made this structure. NEP89 quenched the two films, and PET-MAD relaxed them, and then, with every mass set to 25 u, melted the middle of the stack at 5000 K, held it at 3200 K for 4.5 ps, cooled it to 1400 K in 9 ps and then to 100 K, and relaxed it. r²SCAN at 500 eV (PAW, Γ point, dipole correction) then relaxed it for up to 12 steps, towards 0.12 eV/Å. Atoms tagged 0 stayed where the potentials put them, and those tagged 2 moved as one body. The undoped stacks' and crystalline oxides' values were calculated beforehand in the DFT code, with the same PAW files. A threshold shift is the vacuum step of a blank, which is the same stack with a layer of HfO₂, less this stack's.", "check_against_measurements": "This method missed its check: for six elements, differences between mean shifts were 0.32 V off, where 0.25 was allowed and predicting no change gives 0.44. That supports a large change's direction, and not its size. The other quantities are unchecked. No measured shift was compared for Li. No measured shift was compared for Nb.", "limits": "There is no silicon channel, gate metal or fixed charge, and the layer was put at the interface by hand. The potentials have no explicit long-range electrostatics. PET-MAD's energies favour large dipoles more than r²SCAN's do, so it probably exaggerates differences between layers. The slab's free faces can set its gap. The melt's height is fixed by an assumed volume for each oxide, which the added thickness mostly repeats.", "note": "This is one small glass. Its step scatters from glass to glass by 0.6 to 1.2 V, depending on the layer, so only the mean of many is a prediction. A state's shares are as the DFT code divides it among the atoms, and another division would give other shares.", "zero_of_the_shifts": "The blank only adds HfO₂ to HfO₂, which should shift nothing, yet its vacuum step lies 0.26 ± 0.05 V from that of the stack with no layer, for an unknown cause. So the zero of these shifts is unsure by about that much, and those from the blank were mostly more negative than the measured ones.", "threshold_shift_of_all_cells_V": {"mean": -0.575, "standard_error": 0.079, "cells": 125, "mean_from_the_stack_with_no_layer": -0.315}, "r2SCAN": {"vacuum_step_hafnia_less_silica_eV": -0.708, "slab_gap_eV": 3.361, "highest_filled_state_shares": {"O": 0.96, "Si": 0.0, "Hf": 0.04, "Li": 0.0, "Nb": 0.0}, "lowest_empty_state_shares": {"O": 0.36, "Si": 0.01, "Hf": 0.03, "Li": 0.0, "Nb": 0.6}, "threshold_shift_V": -1.216, "largest_force_left_eV_per_angstrom": 0.107, "dopants": {"Li": {"effective_coordination_number": 3.04, "oxygen_bond_angstrom": 1.951, "share_of_its_oxygens_on_Si": 0.73, "share_of_its_oxygens_on_Hf": 0.36}, "Nb": {"effective_coordination_number": 4.8, "oxygen_bond_angstrom": 1.921, "share_of_its_oxygens_on_Si": 0.47, "share_of_its_oxygens_on_Hf": 0.42}}, "Si_O_Si_bridges": 40, "oxygens_on_one_Si": 16, "O_O_bonds": 0}, "structure_from_the_learned_potentials": {"cell_angstrom": [10.5, 10.5, 28.0], "elements": "O O O O O Si O Si O O O O Si O Si O Si O Si O O O O Si O Si Si Si O Si O O O Si O Si Si O Si Si O O Si O O Si O Si O O O O O O O Si Si O O O O Si O O O O O O Si O O Si O O O O Hf O Hf Hf Hf Hf O O O O O O O Hf O O O O O O Hf O Hf Hf O O O O O O Hf O O O O Hf O Hf O O O Hf O Hf O O O O Hf O O O O O Hf Hf Hf O O Hf Hf O O Hf O Hf Hf Hf Li Li Nb O O O O O Nb O Nb O O Li O O O O Nb Li", "tags": "11101000101010011001111111101001000111111101001000110011101000000100001011211122222121222121112122121111212211212121222222112212221211111211211211111111111111111111", "positions_angstrom": [[3.757, 2.094, 9.789], [2.441, 7.766, 9.769], [6.069, 6.011, 11.67], [7.817, 4.798, 7.825], [7.878, 4.15, 12.264], [1.522, 1.25, 6.074], [5.402, 3.393, 7.568], [4.64, 0.647, 6.206], [5.782, 9.564, 12.642], [2.52, 8.545, 5.254], [4.134, 4.599, 9.63], [1.077, 5.396, 6.555], [4.287, 0.693, 9.214], [9.558, 6.74, 7.786], [8.636, 4.002, 6.669], [9.777, 0.922, 9.365], [1.939, 8.425, 11.181], [3.071, 0.876, 5.96], [10.462, 2.067, 8.428], [1.295, 7.531, 12.296], [10.404, 3.841, 11.982], [7.347, 6.729, 9.303], [4.057, 7.968, 18.372], [9.197, 4.935, 11.779], [0.83, 1.448, 11.548], [2.122, 9.498, 15.434], [4.87, 9.321, 11.334], [1.106, 8.886, 5.972], [7.682, 8.093, 11.488], [4.436, 5.568, 5.573], [0.708, 10.421, 5.512], [0.643, 3.079, 9.522], [4.964, 9.688, 5.572], [10.241, 6.297, 6.367], [1.336, 2.779, 5.469], [4.981, 9.639, 15.707], [2.885, 1.87, 14.56], [9.192, 10.36, 11.661], [3.916, 3.416, 10.732], [10.399, 0.299, 10.748], [5.291, 8.06, 10.423], [9.283, 5.296, 10.152], [2.011, 4.146, 6.101], [0.905, 9.57, 10.631], [1.316, 8.785, 7.598], [4.153, 4.334, 8.053], [2.457, 3.575, 11.425], [5.995, 3.208, 6.044], [0.04, 7.7, 5.589], [4.352, 5.691, 7.194], [9.51, 6.202, 12.765], [7.662, 0.837, 13.467], [7.597, 3.036, 5.938], [9.241, 5.176, 5.7], [2.987, 10.25, 9.077], [0.972, 3.058, 11.096], [6.635, 7.17, 10.675], [9.753, 3.099, 7.41], [3.275, 9.281, 11.722], [5.626, 4.54, 5.179], [3.855, 8.33, 7.493], [4.02, 8.399, 5.864], [4.667, 7.1, 5.127], [5.421, 1.825, 5.44], [1.115, 1.322, 7.62], [5.203, 0.131, 10.417], [2.792, 3.655, 7.454], [5.012, 0.698, 7.79], [2.661, 8.774, 8.516], [3.067, 4.83, 5.059], [5.123, 3.378, 11.776], [8.626, 5.834, 8.755], [4.392, 5.383, 16.986], [4.492, 2.586, 18.329], [2.283, 2.027, 22.939], [2.272, 6.592, 16.131], [3.963, 9.928, 18.822], [1.379, 5.512, 14.126], [7.532, 8.424, 22.512], [2.281, 5.838, 21.417], [0.532, 8.426, 22.515], [0.532, 3.174, 22.514], [7.533, 6.951, 21.124], [9.269, 0.34, 19.346], [0.532, 9.676, 20.93], [2.035, 9.282, 17.083], [0.533, 1.703, 21.125], [5.783, 7.279, 22.938], [0.533, 4.426, 20.932], [5.705, 6.912, 17.542], [9.28, 9.718, 22.886], [2.452, 5.753, 19.228], [7.223, 0.851, 17.211], [9.821, 6.855, 15.717], [9.281, 2.027, 22.938], [6.766, 3.552, 17.119], [4.033, 8.424, 22.516], [7.531, 1.702, 21.124], [5.499, 1.992, 16.738], [5.781, 5.838, 21.416], [1.676, 2.982, 14.61], [9.574, 1.495, 15.309], [5.743, 5.47, 19.192], [4.339, 4.948, 13.969], [2.282, 7.278, 22.941], [6.952, 5.799, 14.355], [5.781, 0.589, 21.414], [9.282, 7.277, 22.94], [5.747, 0.203, 19.323], [0.318, 7.962, 18.398], [4.03, 4.424, 20.933], [0.477, 10.143, 18.509], [7.532, 9.675, 20.929], [2.801, 4.736, 15.427], [4.03, 9.674, 20.931], [3.644, 9.153, 14.949], [2.28, 9.719, 22.889], [2.281, 0.589, 21.415], [0.532, 6.952, 21.126], [9.282, 0.59, 21.413], [5.782, 2.028, 22.939], [5.781, 4.47, 22.891], [5.914, 0.324, 15.112], [9.047, 5.991, 19.146], [7.532, 3.174, 22.515], [4.032, 1.702, 21.126], [9.323, 3.469, 17.997], [4.032, 6.951, 21.128], [7.53, 4.425, 20.932], [2.279, 4.469, 22.892], [7.854, 4.477, 18.758], [9.282, 5.838, 21.416], [7.576, 10.024, 18.726], [7.516, 5.895, 17.071], [9.01, 9.44, 17.119], [0.158, 2.917, 16.614], [3.94, 4.421, 18.733], [9.281, 4.468, 22.888], [2.261, 0.247, 19.323], [8.174, 0.198, 15.502], [5.782, 9.72, 22.888], [2.134, 7.217, 17.883], [9.08, 7.366, 17.498], [4.032, 3.174, 22.516], [8.195, 2.615, 13.363], [2.683, 0.664, 11.882], [5.913, 4.702, 13.027], [7.217, 8.065, 18.428], [0.987, 8.715, 14.632], [5.802, 8.33, 16.132], [0.592, 1.238, 17.469], [4.466, 0.069, 16.992], [7.599, 4.512, 15.528], [9.33, 4.077, 15.274], [7.779, 9.6, 12.698], [3.963, 2.603, 15.565], [1.966, 0.587, 15.093], [5.511, 1.102, 13.362], [8.41, 8.996, 14.299], [3.597, 1.42, 13.225], [1.879, 3.969, 17.076], [6.598, 3.253, 14.476], [0.307, 6.921, 14.009], [0.428, 1.426, 14.051]]}, "structure_after_r2SCAN": {"cell_angstrom": [10.5, 10.5, 28.0], "elements": "O O O O O Si O Si O O O O Si O Si O Si O Si O O O O Si O Si Si Si O Si O O O Si O Si Si O Si Si O O Si O O Si O Si O O O O O O O Si Si O O O O Si O O O O O O Si O O Si O O O O Hf O Hf Hf Hf Hf O O O O O O O Hf O O O O O O Hf O Hf Hf O O O O O O Hf O O O O Hf O Hf O O O Hf O Hf O O O O Hf O O O O O Hf Hf Hf O O Hf Hf O O Hf O Hf Hf Hf Li Li Nb O O O O O Nb O Nb O O Li O O O O Nb Li", "tags": "11101000101010011001111111101001000111111101001000110011101000000100001011211122222121222121112122121111212211212121222222112212221211111211211211111111111111111111", "positions_angstrom": [[3.742, 2.089, 9.779], [2.45, 7.742, 9.743], [6.041, 6.004, 11.606], [7.817, 4.798, 7.825], [7.881, 4.166, 12.225], [1.522, 1.25, 6.074], [5.402, 3.393, 7.568], [4.64, 0.647, 6.206], [5.791, 9.529, 12.617], [2.52, 8.545, 5.254], [4.134, 4.594, 9.628], [1.077, 5.396, 6.555], [4.288, 0.693, 9.213], [9.558, 6.74, 7.786], [8.636, 4.002, 6.669], [9.782, 0.918, 9.358], [1.957, 8.4, 11.154], [3.071, 0.876, 5.96], [10.462, 2.067, 8.428], [1.298, 7.484, 12.234], [10.4, 3.842, 11.964], [7.338, 6.726, 9.265], [4.086, 8.033, 18.248], [9.207, 4.944, 11.759], [0.818, 1.453, 11.538], [2.128, 9.533, 15.31], [4.878, 9.308, 11.314], [1.106, 8.886, 5.972], [7.681, 8.063, 11.449], [4.436, 5.568, 5.573], [0.708, 10.421, 5.512], [0.649, 3.08, 9.511], [4.964, 9.688, 5.572], [10.241, 6.297, 6.367], [1.336, 2.779, 5.469], [4.997, 9.671, 15.581], [2.896, 1.892, 14.441], [9.226, 10.278, 11.613], [3.915, 3.406, 10.725], [10.417, 0.284, 10.728], [5.291, 8.073, 10.366], [9.288, 5.304, 10.14], [2.011, 4.146, 6.101], [0.96, 9.585, 10.613], [1.316, 8.785, 7.598], [4.153, 4.334, 8.053], [2.456, 3.585, 11.409], [5.995, 3.208, 6.044], [0.04, 7.7, 5.589], [4.352, 5.691, 7.194], [9.506, 6.217, 12.733], [7.683, 0.827, 13.356], [7.597, 3.036, 5.938], [9.241, 5.176, 5.7], [2.991, 10.249, 9.072], [0.974, 3.062, 11.086], [6.62, 7.168, 10.629], [9.753, 3.099, 7.41], [3.291, 9.241, 11.709], [5.626, 4.54, 5.179], [3.855, 8.33, 7.493], [4.02, 8.399, 5.864], [4.667, 7.1, 5.127], [5.421, 1.825, 5.44], [1.115, 1.322, 7.62], [5.201, 0.133, 10.415], [2.792, 3.655, 7.454], [5.012, 0.698, 7.79], [2.661, 8.774, 8.516], [3.067, 4.83, 5.059], [5.142, 3.358, 11.745], [8.626, 5.834, 8.755], [4.421, 5.408, 16.876], [4.488, 2.615, 18.193], [2.312, 2.064, 22.824], [2.284, 6.627, 16.036], [4.003, 9.987, 18.711], [1.386, 5.496, 14.051], [7.562, 8.462, 22.397], [2.31, 5.875, 21.301], [0.561, 8.463, 22.399], [0.562, 3.211, 22.399], [7.562, 6.988, 21.009], [9.298, 0.378, 19.229], [0.561, 9.713, 20.814], [2.038, 9.331, 16.952], [0.562, 1.74, 21.009], [5.812, 7.316, 22.823], [0.562, 4.463, 20.816], [5.722, 6.954, 17.43], [9.309, 9.756, 22.77], [2.483, 5.804, 19.107], [7.236, 0.889, 17.093], [9.854, 6.862, 15.66], [9.31, 2.064, 22.822], [6.767, 3.597, 17.045], [4.062, 8.461, 22.4], [7.56, 1.739, 21.008], [5.52, 2.038, 16.612], [5.81, 5.875, 21.301], [1.693, 3.006, 14.49], [9.582, 1.539, 15.194], [5.762, 5.518, 19.084], [4.35, 4.972, 13.893], [2.311, 7.315, 22.825], [6.956, 5.811, 14.295], [5.81, 0.626, 21.298], [9.311, 7.314, 22.824], [5.777, 0.271, 19.207], [0.345, 8.007, 18.294], [4.059, 4.461, 20.818], [0.507, 10.183, 18.398], [7.561, 9.712, 20.813], [2.82, 4.762, 15.332], [4.059, 9.711, 20.816], [3.652, 9.187, 14.829], [2.309, 9.756, 22.773], [2.31, 0.626, 21.299], [0.561, 6.989, 21.01], [9.311, 0.627, 21.298], [5.811, 2.066, 22.824], [5.81, 4.507, 22.775], [5.934, 0.356, 14.996], [9.068, 6.03, 19.04], [7.561, 3.211, 22.399], [4.061, 1.739, 21.01], [9.327, 3.52, 17.882], [4.061, 6.988, 21.013], [7.559, 4.462, 20.816], [2.308, 4.506, 22.776], [7.864, 4.527, 18.667], [9.311, 5.876, 21.3], [7.599, 10.078, 18.615], [7.541, 5.936, 16.984], [9.032, 9.485, 17.016], [0.174, 2.959, 16.521], [3.956, 4.452, 18.62], [9.31, 4.505, 22.772], [2.291, 0.28, 19.202], [8.207, 0.226, 15.414], [5.812, 9.757, 22.772], [2.169, 7.277, 17.777], [9.104, 7.412, 17.416], [4.061, 3.211, 22.4], [8.204, 2.621, 13.314], [2.662, 0.613, 11.848], [5.926, 4.705, 12.975], [7.224, 8.125, 18.302], [0.994, 8.736, 14.516], [5.801, 8.344, 15.996], [0.604, 1.277, 17.35], [4.493, 0.095, 16.874], [7.634, 4.54, 15.463], [9.356, 4.112, 15.155], [7.794, 9.568, 12.651], [3.966, 2.618, 15.453], [1.959, 0.615, 14.948], [5.534, 1.11, 13.249], [8.416, 8.986, 14.261], [3.622, 1.433, 13.114], [1.899, 3.994, 16.973], [6.616, 3.256, 14.422], [0.328, 6.92, 13.958], [0.435, 1.516, 13.942]]}, "run_times": ["melt and quench of 2 cells with the learned potential PET-MAD, 64 runs (164 atoms): 2,127 to 5,883 s each on 4 vCPUs (AMD EPYC, Intel Xeon).", "r²SCAN relaxation, 125 runs (164 atoms): 100 to 627 s each on 16 vCPUs (AMD EPYC, Intel Xeon).", "HSE06 single point, 4 runs (164 atoms): 667 to 823 s each on 16 vCPUs (AMD EPYC, Intel Xeon)."]}